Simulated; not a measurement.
{"formula": "C10H10Br4MnN2", "space_group": "C2/c", "property": "Bader charges", "method": {"name": "r²SCAN+rVV10, with Bader's analysis of the density", "program": "our DFT code", "known_error": "In our tests on over 100 crystals, our DFT code's and VASP's mean charges of an element differed by 0.01 e in the median, and by about 0.3 e at most, in perchlorates, where our DFT code's match a calculation with all the electrons."}, "notes": ["Sites are numbered by element in the order of the structure's list, and are given only where an element's atoms differ by 0.05 e or more.", "A Bader charge is not an oxidation state: in a salt it's usually smaller, and in an alloy it also counts how the atoms share the space.", "Our own script averages the atoms' charges, and gives any maximum of the density on a bond between two like atoms of a non-metal or metalloid to those atoms.", "The remaining notes are on the crystal's structure and ground state.", "Without a U, the gap in r²SCAN+rVV10 of a compound with moments on an open d shell can be several times too narrow.", "r²SCAN+rVV10 can choose the wrong magnetic order, or give one to a crystal that really has none."], "caution": "The crystal's structure or ground state is in some doubt; see the notes after the results.", "values": {"mean_charges_e": {"N": -1.36, "H": 0.22, "Mn": 1.34, "C": 0.2, "Br": -0.72}, "charges_of_unlike_sites_e": {"H1": 0.16, "H2": 0.12, "H3": 0.17, "H4": 0.51, "H5": 0.16, "C1": 0.0, "C2": 0.04, "C3": 0.0, "C4": 0.49, "C5": 0.48}, "mean_basin_volumes_Å3": {"N": 12.6, "H": 4.7, "Mn": 12.3, "C": 10.1, "Br": 36.4}}, "structure": {"cell": {"a": 15.831, "b": 13.103, "c": 7.006, "beta": 114.24}, "sites": [["N", "8f", 0.2242, 0.0831, 0.1352], ["H", "8f", 0.0481, 0.2415, 0.905], ["H", "8f", 0.0738, 0.0832, 0.3197], ["H", "8f", 0.2096, 0.2367, 0.1784], ["H", "8f", 0.2089, 0.4147, 0.7512], ["H", "8f", 0.2348, 0.0717, 0.5927], ["Mn", "4e", 0, 0.417, 0.25], ["C", "8f", 0.0472, 0.0798, 0.8332], ["C", "8f", 0.0861, 0.1705, 0.9368], ["C", "8f", 0.1, 0.0098, 0.3909], ["C", "8f", 0.1754, 0.17, 0.0894], ["C", "8f", 0.1892, 0.0061, 0.5421], ["Br", "8f", 0.1036, 0.4363, 0.0236], ["Br", "8f", 0.114, 0.2777, 0.4915]], "relaxed_in": "r²SCAN+rVV10", "starting_structure": "a measured one from the Crystallography Open Database"}, "ground_state": {"method": "r²SCAN+rVV10", "program": "our DFT code", "energy_above_hull_meV_per_atom": 178, "magnetic_order": "antiferromagnetic", "kind_of_order_is_decided_in_this_method": false}, "notes_on_the_results": {"notes": ["The remaining notes are on the crystal's structure and ground state.", "The magnetic order is undecided, since the lowest states are too close to rank with confidence.", "The gap depends on the order: in r²SCAN+rVV10 and on the same k-points, another state, with a net moment of 5.0 μB per formula unit, has a gap that is 0.08 eV narrower."]}, "run_times": {"this_property": ["Our DFT code, r²SCAN+rVV10 single point with Bader charges (54 atoms, 75 k-points, spin-polarised): 2.2 min on 16 vCPUs (AMD EPYC)."]}}